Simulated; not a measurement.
{"formula": "Ni3(PO4)2·8H2O", "space_group": "C2/m", "property": "lattice thermal conductivity", "of": {"temperature_K": 600}, "method": {"name": "the phonons' Boltzmann equation with three-phonon, four-phonon and isotope scattering but none by spins, and wave-like tunnelling between branches, on forces from r²SCAN+U+rVV10", "program": "The DFT code, phono3py 4.13 and FourPhonon 1.3, with our own scripts for the force constants", "known_error": "In our tests near 300 K, some in PBEsol, crystals that were too anharmonic for this method or had imaginary modes came out at 0.3 to 4 times the measured value."}, "notes": ["The forces are those of the antiferromagnetic state that was calculated, at 0 K. Heat that the spins carry is left out, and so is their scattering of phonons. That scattering would lower the lattice's part, above all where the spins are disordered. In our test at 300 K, MnF₂, MnO and MnTe, and NiO and Fe₂O₃ with a U, came out at 0.7 to 1.4 times their measured conductivities, but Cr₂O₃ at 3.4 times.", "An element's sites are numbered in the order in which the structure lists them.", "Wavevectors q are in the reciprocal axes of the conventional cell.", "The remaining notes are on the crystal's structure and ground state.", "In our tests on oxides of divalent Mn or Ni, the gap in r²SCAN with a U was mostly too narrow, by up to 1.8 eV.", "r²SCAN+U+rVV10 can choose the wrong magnetic order, or give one to a crystal that really has none."], "caution": "Some of these results are doubtful; see the notes after them.", "values": {"conductivity_W_per_m_K": null}, "structure": {"cell": {"a": 9.88, "b": 12.878, "c": 4.61, "beta": 104.67}, "sites": [["Ni", "2a", 0, 0, 0], ["Ni", "4g", 0, 0.3871, 0], ["H", "8j", 0.0365, 0.2162, 0.2765], ["H", "8j", 0.1248, 0.0824, 0.6389], ["H", "8j", 0.1287, 0.3018, 0.4839], ["H", "8j", 0.1887, 0.1298, 0.9592], ["P", "4i", 0.3141, 0, 0.3841], ["O", "4i", 0.1557, 0, 0.3818], ["O", "4i", 0.3967, 0, 0.7154], ["O", "8j", 0.0985, 0.1166, 0.8102], ["O", "8j", 0.1031, 0.2727, 0.2798], ["O", "8j", 0.1572, 0.3995, 0.7724]], "relaxed_in": "r²SCAN+U+rVV10 (U = 2.4 eV on Ni)", "starting_structure": "a measured one from the Crystallography Open Database"}, "ground_state": {"method": "r²SCAN+U+rVV10", "program": "dft", "energy_above_hull_meV_per_atom": 0, "magnetic_order": "antiferromagnetic"}, "notes_on_the_results": {"notes": ["The conductivity isn't settled, since the calculation gives its phonons a mean width of 15.1% of their frequencies, counting none as over 100%, which is too wide for the method, whose limit is 8%. That width may be the method's error, since the crystal has stiff bonds, with phonons up to 3540 cm⁻¹, and where such bonds swing, as in a molecular ion, this method can overstate four-phonon scattering. Without four-phonon scattering, whose calculated rates are unsure once they are so high, the mean width would be 3.8%. The fitted force constants give no imaginary phonon.", "Much of the heat would pass by tunnelling between modes, which this method overestimates in a crystal of weakly bound layers, chains or molecules. The solution itself came to 2.84 W/(m K), as a mean over directions. That and the figures below may be far off, and count as no values. In our tests, crystals that were too anharmonic mostly came out at 0.4 to 0.9 times their measured conductivities, but CuI at 4 times. The force constants were fitted to the forces in 36 randomly displaced supercells, with Born charges found by perturbation theory with PBEsol+U, on the crystal as relaxed in that, with a U of 6.2 eV on Ni.", "By direction, the solution came to 2.75 W/(m K) along a, 1.68 along b and 3.86 along c, and its principal values are 1.68, 2.70 and 4.12. The lowest lies along b. The lowest isn't settled, since much of it is tunnelling between modes, which this method overestimates across weakly bound layers or chains.", "The heat capacity is 3.78 MJ/(m³ K). In displacements as large as classical thermal motion's, the cubic forces are 23% of the harmonic ones. The strongest bonds set that figure, which says little of a loosely held atom. Over all the modes, most of which carry little heat, the phonons' widths are on average 15.1% of their frequencies, and would be 3.8% without four-phonon scattering. Four-phonon collisions make 23% of the scattering of those that carry the heat.", "Half of the heat is carried by phonons below 76 cm⁻¹, and nine tenths below 153, in a spectrum that reaches 3540 and whose widest gap runs from 1701 to 3109. Half is carried by free paths of over 8.5 nm, in modes that hold 0.69% of the heat capacity. Half is carried by phonons that are faster than 3.2 km/s, and half by those that live longer than 2.3 ps. These medians follow whichever modes still carry the heat, so more scattering can raise them.", "By frequency, 23% of the heat is carried below 50 cm⁻¹, and from there, in steps of 25 cm⁻¹, the shares are 24, 24, 9, 10, 3, 2 and 1%, with 5% above 225. By branch, counted from the lowest at each wavevector, the first 6 carry 20, 29, 18, 13, 6 and 2%, and the other 105 together 12%.", "These are the 8 modes with the largest shares of the heat on this mesh of 126 wavevectors, each with its number of equivalent wavevectors, its frequency, speed and lifetime, and their joint share: branch 3 at q = (0, 0, 1/7), ×2, 71 cm⁻¹, 6.3 km/s, 4.6 ps, 4.7%; branch 4 at q = (1/3, 0, 0), ×2, 76 cm⁻¹, 6.3 km/s, 3.5 ps, 4.0%; branch 2 at q = (1/3, 0, −1/7), ×2, 46 cm⁻¹, 3.7 km/s, 11 ps, 4.0%; branch 3 at q = (0, 1/3, 1/7), ×4, 78 cm⁻¹, 5.5 km/s, 2.3 ps, 2.9%; branch 2 at q = (1/3, 1/3, −1/7), ×4, 53 cm⁻¹, 3.5 km/s, 5.2 ps, 2.8%; branch 3 at q = (0, 1/3, 0), ×2, 39 cm⁻¹, 4.2 km/s, 7.1 ps, 2.5%; branch 2 at q = (0, 0, 1/7), ×2, 45 cm⁻¹, 4.1 km/s, 5.5 ps, 2.4%; branch 2 at q = (0, 1/3, 1/7), ×4, 51 cm⁻¹, 3.8 km/s, 3.9 ps, 2.4%. The modes nearest Γ also stand for the longer waves that the mesh misses, so their shares, and those of the lowest frequencies, depend on the mesh. The four-phonon rates are sampled at random, so the lifetime and share of a mode that is scattered mostly that way can be far off.", "It would be 21% higher without four-phonon scattering, the same with one isotope of each element, and the same by relaxation times, which treat every collision as resisting the flow. Tunnelling between modes gives 40% of it, or 1.1 W/(m K), which is left out of the shares of the heat above. Our own correction for the longest sound waves, which phono3py's mesh samples poorly, gives 12% of the conductivity. In grains of 100 nm, whose walls scatter every phonon, it is 2.62 W/(m K), or 92% as much. That includes 1.1 W/(m K) of tunnelling, which was calculated again with the walls' scattering added to the modes' widths. Of the heat in those grains, tunnelling aside, half is carried below 78 cm⁻¹ and nine tenths below 160, and the lowest three branches carry 64%. Tunnelling isn't calculated again for the mean values without four-phonon scattering and with one isotope of each element, but is held at 1.1 W/(m K).", "By the fitted force constants, the lowest optical mode at Γ is 87 cm⁻¹, with 68% of its kinetic energy on O (28% on O4 and 13% on O3), 13% on P and 12% on Ni (12% on Ni2); and the lowest mode of the waves that double the cell, at q = (1/2, 1/2, 0), is 55 cm⁻¹, with 49% of its kinetic energy on O (16% on O4 and 15% on O5), 34% on Ni (34% on Ni2) and 14% on P. A mode can be low because its atoms are heavy, so these shares needn't show which atom is held most loosely.", "At 600 K its phonons are strongly damped. Heat then also shifts their frequencies, which is left out, and can change the value by a third or more. The widths and the four-phonon share may be too high, and the conductivity too low, since the crystal has stiff bonds, with phonons up to 3540 cm⁻¹, and where such bonds swing, as in a molecular ion, this method can overstate four-phonon scattering. Hydrogen's zero-point motion is large, and its effect on the force constants is left out. In our test, r²SCAN gave LiH 1.5 times its measured conductivity, and NaH 3 times a pressed pellet's.", "A separate calculation of its harmonic spectrum, by frozen waves, found no imaginary mode at its own wavevectors."]}, "run_times": {"this_property": ["Drawing of randomly displaced supercells: 10 s on 4 vCPUs (AMD EPYC).", "r²SCAN+U+rVV10 single point, 40 runs (spin-polarised): from 18 s (222 atoms, 1 k-point) to 2.2 min (370 atoms, 4 k-points) on 16 vCPUs (AMD EPYC), summing to 38 min.", "PBEsol+U single point (74 atoms, 18 k-points, spin-polarised): 11 s on 16 vCPUs (AMD EPYC).", "PBEsol+U relaxation, 2 runs (74 atoms, spin-polarised): 23 s (18 k-points, 9 steps) and 31 s (84 k-points, 2 steps) on 16 vCPUs (AMD EPYC).", "PBEsol+U single point with band energies, 2 runs (74 atoms, 84 k-points, spin-polarised): 42 s (bands at 30 k-points) and 78 s (bands at 61 k-points) on 16 vCPUs (AMD EPYC).", "PBEsol+U DFPT permittivity and Born charges with their ground state (74 atoms, 18 k-points, further k-points of its own for the field's response, spin-polarised): 73 s on 16 vCPUs (AMD EPYC).", "phono3py and FourPhonon, phonon Boltzmann transport with three-phonon scattering and randomly sampled four-phonon processes, after a fit of force constants to given forces (37 atoms, 126 three-phonon q-points): 14 min on 16 vCPUs (AMD EPYC).", "Together these used 15 vCPU-hours."]}}